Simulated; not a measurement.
{"formula": "MgZn2Te3", "space_group": "Cc", "property": "point defect", "of": {"defect": "Li on Mg's site"}, "method": {"name": "DD-RSH-CAM supercell at one k-point, with the atoms held where r²SCAN+rVV10 left them after a search in PBEsol, and corrected for its size", "program": "VASP 6.6.1, with our DFT code for the band gap and the permittivities, and pydefect 0.10.1 for the correction", "known_error": "Four deep acceptors' levels were 0.4 to 1.2 eV deeper than measured."}, "notes": ["Charges from +1 to −1 were calculated, in a supercell of 48 atoms whose images lie 11.6 Å apart. There, at one mean-value k-point, away from Γ, VASP relaxed seven defect structures with PBEsol, and then, with r²SCAN+rVV10, the best at each charge that the defect held. A relaxation stops, often at its first step in the second functional, once it is predicted to gain under 4 meV more in the first or 8 meV in the second, and that gain is counted. One that runs out of steps may have up to 50 meV left. The size correction (after Kumagai and Oba) uses a static permittivity of 9.2 to 9.3 by axis.", "Only the nearest neighbours are listed, so longer bonds may be left out.", "A shallow level's depth isn't the hybrid's own, since the model takes its mass and permittivity from the study in r²SCAN.", "The remaining notes are on the crystal's structure and ground state.", "The gap in r²SCAN+rVV10 is typically 20 to 30% too narrow, by our tests.", "With spin–orbit coupling a gap in r²SCAN+rVV10 is usually too narrow, so it needn't be nearer the real one than the gap without."], "caution": "Some of these results are doubtful; see the notes after them.", "structure": {"cell": {"a": 7.594, "b": 13.187, "c": 7.57, "beta": 109.24}, "sites": [["Mg", "4a", 0, 0.0854, 0], ["Zn", "4a", 0.0005, 0.2537, 0.4993], ["Zn", "4a", 0.0011, 0.417, -0.0005], ["Te", "4a", 0.3681, 0.4094, 0.1139], ["Te", "4a", 0.3702, 0.2424, 0.6284], ["Te", "4a", 0.3875, 0.082, 0.1295]], "relaxed_in": "r²SCAN+rVV10", "starting_structure": "a calculated one from the Alexandria database"}, "values": {"host_band_gap_eV": 3.13, "stable_charges": [0, -1], "transition_levels": [{"charges": "0/-1", "above_valence_band_eV": 0.08, "below_conduction_band_eV": 3.05, "kind": "shallow acceptor"}]}, "ground_state": {"method": "r²SCAN+rVV10", "program": "our DFT code", "energy_above_hull_meV_per_atom": 15, "magnetic_order": "none"}, "notes_on_the_results": {"notes": ["VASP then ran DD-RSH-CAM on two of the defect's structures and on the perfect cell, with the atoms held. Those are the states that were stable in r²SCAN or might become so, and the hybrid hasn't tested any other charge. The valence-band top is the perfect cell's highest level, moved by r²SCAN's step from its k-point to the true top, and the gap of 3.1 eV is DD-RSH-CAM's by our DFT code. These values leave out spin–orbit coupling, which narrows the ground state's gap by 0.25 eV. DD-RSH-CAM's share of exact exchange falls from 100% at short range to 15% at long range, which is the inverse of the crystal's electronic permittivity, and is half way between at 0.4 Å.", "As the Fermi level rises through the gap, the defect's charge goes from 0 to −1. (0/−1) is shallow: no deeper state of its hole was found, and a hydrogen-like model with a calculated band mass of 0.5 free-electron masses binds it by roughly 0.08 eV. No positive state was found to be stable in the gap.", "Counting from the valence-band top, the study from r²SCAN+rVV10's energies, in HSE06's gap of 2.6 eV, has (0/−1) shallow, about 0.08 eV from the valence-band top by a hydrogen-like model.", "At a charge of −1, it has 4 Te at 2.68 Å, where Mg had 4 Te at 2.77 Å.", "In DD-RSH-CAM some of the charge is in a band at a charge of 0, so that state is left out.", "These further numbers aren't settled. A state at a charge of 0 isn't counted, since some of the charge is in a band. If it is counted, then by DD-RSH-CAM's own states, at 0 and −1, (0/−1) lies 0.39 eV above the valence-band top. The energy of so spread a hole depends on the cell. At its one k-point, the perfect crystal's highest filled level lies 0.08 eV below the valence-band top, and the hole gains up to 0.24 eV by exchange with itself."]}, "run_times": {"this_property": ["Our DFT code, r²SCAN DFPT permittivity and Born charges with their ground state (12 atoms, 36 k-points, 108-point k-mesh for the density and further k-points of its own for the field's response): 10 min on 4 vCPUs (Intel Xeon 6975P-C).", "Our DFT code, RPA@r²SCAN dielectric matrix at one q-point with its ground state (12 atoms, 1 k-point, 1,493 empty bands, 150 eV screening cutoff): 29 s on 16 vCPUs (AMD EPYC).", "Our DFT code, DD-RSH-CAM single point (12 atoms, 3×3×3 k-mesh): 1.9 min on 16 vCPUs (AMD EPYC).", "Our DFT code, DD-RSH-CAM's screened stand-in single point with band energies (12 atoms, 3×3×3 k-mesh, bands at 3 k-points): 2.5 min on 16 vCPUs (AMD EPYC).", "Our DFT code, r²SCAN single point, 2 runs (12 atoms): 14 s (3×3×3 k-mesh) and 23 s (5×5×5 k-mesh) on 4 vCPUs.", "Our DFT code, r²SCAN single point with band energies, 3 runs (12 atoms): from 13 s (3×3×3 k-mesh, bands at 5 k-points) to 76 s (4×4×4 k-mesh, bands at 4 k-points) on 4 vCPUs, summing to 1.9 min.", "Our DFT code, HSE06 single point with band energies (12 atoms, 3×3×3 k-mesh, bands at 3 k-points): 2.2 min on 16 vCPUs (AMD EPYC).", "Our DFT code, r²SCAN DFPT Γ-point phonons, permittivity and Born charges with their ground state (12 atoms, 36 k-points, 6×6×6 k-mesh for the density and further k-points of its own for the field's response): 9 s on one H100 GPU.", "pydefect, finite-size charge corrections, 7 runs: 2 to 3 s each on 4 vCPUs (AMD EPYC), summing to 15 s.", "Its runs, timed or not, include those on the perfect crystal, and the semilocal search for the defect's structures."]}}